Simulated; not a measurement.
{"formula": "Ba3Y2WO9", "space_group": "P-3m1", "property": "Seebeck coefficient against doping and temperature", "of": {"carriers": "holes"}, "method": {"name": "Boltzmann equation at a constant relaxation time, on r²SCAN's bands with spin–orbit coupling", "program": "The DFT code and BoltzTraP2 26.3.1", "known_error": "In our only tests with gaps over 1 eV in r²SCAN, on three oxides and TiCoSb, whose gaps reach 2.2 eV, it fell short of all 14 measured coefficients, typically by a third."}, "notes": ["BoltzTraP2 interpolated the bands from 99 k-points that symmetry leaves distinct, and misses further points near the edges by about 1 meV.", "Each mass is that of one parabolic band with as many holes and the same conductivity or Seebeck coefficient.", "The values without an axis are for grains of all orientations side by side.", "While one sign of carrier conducts, the coefficient depends on how the relaxation time changes with energy, and not on its length. The second set of values has scattering in proportion to the density of states, which in doped crystals missed measurements by more, nearly always falling short, and sometimes had the wrong sign.", "Doping only moves the Fermi level in the static crystal's bands, which is crude at 10²¹ per cm³. Phonon drag and polarons are left out, and whether the crystal can be so doped or so heated isn't calculated.", "The remaining notes are on the crystal's structure and ground state.", "The gap in r²SCAN is typically 20 to 30% too narrow, by our tests."], "caution": "Some of these results are doubtful; see the notes after them.", "values": {"net_doping_per_cm3": [1e+18, 1e+19, 1e+20, 1e+21], "seebeck_coefficient_microvolt_per_K": {"300 K": [636, 440, 261, 147], "600 K": [794, 596, 400, 220], "900 K": [846, 647, 450, 256]}, "seebeck_coefficient_with_scattering_by_density_of_states_microvolt_per_K": {"300 K": [514, 318, 134, 29], "600 K": [668, 471, 278, 130], "900 K": [765, 567, 372, 200]}, "seebeck_coefficient_by_axis_microvolt_per_K": {"a": {"300 K": [635, 439, 260, 147], "600 K": [794, 596, 401, 221], "900 K": [845, 647, 449, 255]}, "c": {"300 K": [641, 445, 268, 143], "600 K": [787, 589, 393, 210], "900 K": [848, 650, 453, 261]}}, "conductivity_over_relaxation_time_1e18_per_ohm_m_s": {"300 K": [0.013, 0.13, 1.2, 9.3], "600 K": [0.0091, 0.09, 0.89, 8.2], "900 K": [0.0078, 0.078, 0.78, 7.5]}, "conductivity_over_relaxation_time_by_axis_1e18_per_ohm_m_s": {"a": {"300 K": [0.018, 0.18, 1.7, 13], "600 K": [0.012, 0.12, 1.2, 11], "900 K": [0.011, 0.11, 1.1, 10]}, "c": {"300 K": [0.0033, 0.033, 0.31, 2.5], "600 K": [0.0022, 0.022, 0.22, 2.0], "900 K": [0.0019, 0.019, 0.19, 1.8]}}, "fermi_level_below_the_valence_band_top_eV": {"300 K": [-0.12, -0.06, 0.01, 0.09], "600 K": [-0.32, -0.21, -0.08, 0.05], "900 K": [-0.56, -0.38, -0.2, -0.01]}, "conductivity_mass_in_electron_masses": {"300 K": [2.1, 2.1, 2.3, 3.0], "600 K": [3.1, 3.1, 3.2, 3.4], "900 K": [3.6, 3.6, 3.6, 3.8]}, "seebeck_mass_in_electron_masses": {"300 K": [3.0, 3.1, 3.5, 5.9], "600 K": [5.1, 5.1, 5.2, 5.7], "900 K": [5.1, 5.1, 5.1, 5.1]}, "highest_power_factor_over_relaxation_time_1e10_W_per_m_K2_s": {"300 K": 20, "600 K": 40, "900 K": 49}, "doping_at_that_power_factor_per_cm3": {"300 K": 1e+21, "600 K": 1e+21, "900 K": 1e+21}, "seebeck_coefficient_at_that_power_factor_microvolt_per_K": {"300 K": 147, "600 K": 220, "900 K": 256}, "gap_of_these_bands_eV": 2.87}, "structure": {"cell": {"a": 6.041, "c": 7.373}, "sites": [["Ba", "1a", 0, 0, 0], ["Ba", "2d", "1/3", "2/3", 0.3137], ["Y", "2d", "1/3", "2/3", 0.8285], ["W", "1b", 0, 0, 0.5], ["O", "3e", 0.5, 0, 0], ["O", "6i", 0.1511, 0.8489, 0.6496]], "relaxed_in": "r²SCAN", "starting_structure": "a guess, made by putting other elements into another crystal's structure, and relaxing or resizing it with learned potentials"}, "ground_state": {"method": "r²SCAN", "program": "dft", "energy_above_hull_meV_per_atom": 0, "magnetic_order": "none"}, "notes_on_the_results": {"notes": ["The bands have a gap of 2.87 eV, against a gap of 2.94 eV without spin–orbit coupling.", "Within 0.3 eV of their top, the valence bands have maxima at A (one valley), at A (one valley, 0.08 eV lower), at Γ (one valley, 0.09 eV lower) and at A (one valley, 0.11 eV lower). Valleys with a barrier of under 15 meV between them count as one.", "The highest power factor is sought among the dopings of 10¹⁷ to 10²¹ per cm³ that give the coefficient the carriers' own sign, and leave the Fermi level within 0.5 eV of the gap. At 300, 600 and 900 K it is still rising at one of those limits."]}, "run_times": {"this_property": ["r²SCAN+SOC single point with band energies, 2 runs (15 atoms, 36 k-points): 11 s (bands at 24 k-points) and 28 s (bands at 107 k-points) on 16 vCPUs (AMD EPYC).", "BoltzTraP2, band interpolation and Boltzmann transport (15 atoms, 12 bands, 99 irreducible k-points): 6 s on 4 vCPUs (AMD EPYC).", "BoltzTraP2, band interpolation and search for valleys (15 atoms, 12 bands, 99 irreducible k-points): 2 s on 4 vCPUs (AMD EPYC).", "Together these used 11 vCPU-minutes."]}}